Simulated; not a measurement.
{"formula": "Nb3SnB2", "space_group": "P6_3/mmc", "property": "optical response and colour of a metal", "method": {"name": "r²SCAN", "program": "dft", "known_error": "In our tests on 21 metals, its reflectance near 633 nm missed the measured one by 4 percentage points in the median, but by 19 to 28 in copper, TiN and AuAl₂, and in an earlier test by 38 in VN."}, "notes": ["The spectrum is that of independent particles, without local fields or spin–orbit coupling. The free electrons' damping isn't calculated, but taken as 0.1 eV. The transitions between bands are smeared by 0.1 eV, and their lifetimes, which would smooth peaks and dips, are left out.", "A reflectance is a flat surface's at normal incidence, and the colour is that of its mirror reflection in daylight. They and ε are means over polarisations. The film is free-standing and has that mean ε, and the sunlight is AM1.5G. The sphere is far smaller than the wavelength, and a value for a range is a mean over photon energy. The dip is the lowest clear local minimum from 390 to 750 nm, and its place is only rough.", "The lowest plasmon is taken as the first energy at which ε₁ rises through zero with an ε₂ under 2, or under 5 if that zero is sharp. The strongest peak of energy loss can lie far higher. Over 8 eV ε₁ often grazes zero, so the plasmon can be many eV wide, and another zero could have counted. Its energy hasn't been tested against measurement."], "values": {"unscreened_plasma_energy_of_free_electrons_eV": 4.11, "least_unscreened_plasma_energy_over_polarisations_eV": 3.14, "polarisation_of_plasmon_and_onset": "across c", "lowest_plasmon_eV": 19.64, "interband_onset_eV": null, "reflectance_percent": {"450 nm": 46, "550 nm": 50, "633 nm": 50, "650 nm": 50}, "permittivity_at_633_nm": {"ε1": 6.7, "ε2": 20}, "dip_in_reflectance": {"wavelength_nm": 450, "reflectance_percent": 46}, "interband_ε2": {"0.5 eV": 27, "0.75 eV": 41, "1 eV": 26, "1.25 eV": 23, "1.5 eV": 26, "2 eV": 19, "3 eV": 18, "5 eV": 15}, "colour_CIELAB": {"L*": 76, "a*": -2, "b*": 3, "C*": 3}, "sunlight_absorbed_by_an_opaque_piece_percent": 47, "daylight_through_a_10_nm_film_percent": 22, "width_of_hyperbolic_range_eV": 0.0, "absorption_of_a_small_sphere_in_water_um2_per_um3": {"400 to 700 nm": 11, "700 to 1350 nm": 5.1}, "mean_interband_ε2_from_800_to_2500_nm": 29}, "structure": {"cell": {"a": 3.288, "c": 19.246}, "sites": [["Nb", "2a", 0, 0, 0], ["Nb", "4f", "1/3", "2/3", 0.1317], ["Sn", "2b", 0, 0, 0.25], ["B", "4f", "1/3", "2/3", 0.5699]], "relaxed_in": "r²SCAN", "starting_structure": "a calculated one from the Open Quantum Materials Database"}, "ground_state": {"method": "r²SCAN", "program": "dft", "energy_above_hull_meV_per_atom": 60, "magnetic_order": "none"}, "notes_on_the_results": {"notes": ["The free electrons' plasma energy is 4.11 eV (4.5 across c and 3.1 along c). The plasmon is given for light polarised across c, where the crystal conducts best. That polarisation's ε₁ first rises through zero at 1.10 eV, but with an ε₂ of 21 that is too damped to count as a plasmon. The lowest zero that is sharp, or has little loss, is the plasmon at 19.64 eV.", "Up to 8 eV, the mean ε₂ of the transitions between bands has a local peak of 41 at 0.7 eV. For light polarised across c, the ε₂ of the transitions between bands is already over 1 at 0.3 eV, the lowest energy that is looked at, so no onset is given. A clear window, in which it stays under 1 just above the plasmon, is looked for only where the plasmon lies under 5 eV.", "The absorption of a small sphere of it in water has no strong, clear peak between 0.5 and 5 eV, but rises to 35 μm² per μm³ by 5 eV. The sphere's plasmon needs ε₁ near −3.5 and a small ε₂.", "From 0.42 eV to 1.10 eV, ε₁ is negative for one polarisation and positive for another, and that is the widest of several such stretches. But to count as hyperbolic it has to be larger in size than ε₂ in both, and no such range is 0.05 eV wide. Within that stretch it comes nearest at 0.56 eV, where ε is −23 + 39i across c and 24 + 42i along c."]}, "run_times": {"this_property": ["r²SCAN single point with independent-particle optics (12 atoms, 507 k-points, 146 bands, k·p interpolation between the k-points): 95 s on 4 vCPUs (AMD EPYC)."]}}